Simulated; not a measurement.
{"formula": "AgHg2InTe4", "space_group": "I-42m", "property": "surface energy and work function", "of": {"face": "(1 1 0)", "termination": "half a plane of Hg2Te2, with AgInTe2 at 2.31 Å beneath it as cut"}, "method": {"name": "r²SCAN+rVV10 on a slab", "program": "dft", "known_error": "In our r²SCAN tests, work functions were 0.2 eV too low on average and up to 0.7 (37 faces of 16 crystals), and five elements' mean surface energies within 21% of measurement; compounds' are untested."}, "notes": ["The surface stress is rough: in our test on one face of a metal, it went from 0.8 to 1.9 N/m with the mesh and the thickness.", "The cut leaves half of one plane on each side, and a face that ends in a whole plane can have very different values.", "The cut breaks 6.7 Hg–Te (2.83 Å) and 3.4 Ag–Te (2.77 Å) bonds per nm², for the two new faces together.", "The slab is bare and stoichiometric. A learned potential (PET-OMat) chose its cut and starting positions, from which r²SCAN+rVV10 relaxed it. A reconstruction may have been missed, and no other thickness was tried.", "The values leave out spin–orbit coupling.", "The remaining notes are on the crystal's structure and ground state.", "r²SCAN+rVV10 puts Cu's and Ag's filled d levels too high, so such a compound's gap is typically 0.6 to 1.1 eV too narrow, and can close."], "caution": "Some of these results are doubtful; see the notes after them.", "values": {"surface_energy_J_per_m2": 0.39, "work_function_eV": null, "tensile_surface_stress_averaged_over_directions_N_per_m": 0.2, "outer_atoms_move_out_from_slab_middle_A": {"Hg": -0.99, "Te": 0.19}}, "structure": {"cell": {"a": 6.5, "c": 12.903}, "sites": [["Ag", "2a", 0, 0, 0], ["Hg", "4d", 0, 0.5, 0.25], ["In", "2b", 0, 0, 0.5], ["Te", "8i", 0.2475, 0.2475, 0.1223]], "relaxed_in": "r²SCAN+rVV10", "starting_structure": "a calculated one, made by putting other elements into a structure from the Materials Project or the Crystallography Open Database and relaxing it with the learned potential PET-OMat", "slab": {"atoms": 24, "thickness_A": 13.8, "surface_cell": {"a": 7.92, "b": 7.92, "gamma": 109.1}}}, "ground_state": {"method": "r²SCAN+rVV10", "program": "dft", "energy_above_hull_meV_per_atom": 1, "magnetic_order": "none"}, "notes_on_the_results": {"notes": ["The crystal has next to no gap, but the slab has one of 0.95 eV, and its Fermi level is taken at the middle of that. So its levels are unreliable, and aren't given as values.", "Relaxing moves Hg atoms by up to 1.3 Å, so the values are of a face that has rearranged, and may no longer end as it was cut.", "The atoms of so soft a crystal can stay where the learned potential left them, with forces under the limit, so the outer atoms' moves are unsure.", "Another cut of this face gives 0.33 J/m², as the mean of its two sides."]}, "run_times": {"this_property": ["The learned potential PET-OMat, first guess at the structure, which DFT may not use (8 atoms): 7 s on 4 vCPUs (AMD EPYC).", "The learned potential PET-OMat, screening and relaxations of candidate slabs, 3 runs (at most 112 atoms): from 31 s (1 face) to 3.9 min (13 faces) on 16 vCPUs (AMD EPYC), summing to 6.1 min.", "r²SCAN+rVV10 relaxation in a fixed cell, 4 runs (cell with vacuum): from 35 s (16 atoms, 36 k-points, 6 steps) to 3.5 min (48 atoms, 18 k-points, 8 steps) on 16 vCPUs (AMD EPYC), summing to 7.5 min.", "r²SCAN+rVV10 single point, 7 runs: from 28 s (16 atoms, 81 k-points, cell with vacuum) to 1.9 min (48 atoms, 36 k-points, cell with vacuum) on 16 vCPUs (AMD EPYC), summing to 7.3 min.", "r²SCAN+rVV10 single point with band energies, 3 runs (cell with vacuum): from 28 s (16 atoms, 81 k-points, bands at 16 k-points) to 1.8 min (24 atoms, 49 k-points, bands at 20 k-points) on 16 vCPUs (AMD EPYC), summing to 3.5 min.", "Together these used 6.5 vCPU-hours.", "These runs were for 4 cuts of its faces together."]}}